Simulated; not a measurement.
{"formula": "Pd8Ag", "space_group": "I4/mmm", "property": "magnetocrystalline anisotropy and orbital moments", "method": {"name": "r²SCAN with spin–orbit coupling, in the projected form, by second variation, summed by tetrahedra, without the spins' canting", "program": "dft", "known_error": "On 20 ferromagnetic metals in our tests, given their measured structures and orders, it had the measured easy direction for 16 and the anisotropy constant within a factor of two for 10, but another order can reverse its sign. r²SCAN has no unique form for spins that can tilt. On 60 random magnets with small cells, in the DFT code but with smearing, older PAW data and coarser k-meshes, the spin–orbit part in its multicollinear form, which we trust less, differed from the projected form's by a median of 21%, and had the other sign for 6."}, "notes": ["The anisotropy is for 0 K, and includes the dipolar energy. We haven't tested the orbital moments against measurements.", "An element's sites are numbered as they come in the structure."], "caution": "The crystal's structure or ground state is in some doubt; see the notes after the results.", "values": {"anisotropy_constant_MJ_per_m3": 0.59, "anisotropy_energy_meV_per_magnetic_atom": 0.063, "easy_axis": "c", "direction_is_clear_of_the_k_point_error": true, "spin_magnetisation_T": 0.2, "orbital_moments_μB": {"spins along c": {"Pd1": 0.044, "Pd2": 0.041}, "spins along a": {"Pd1": 0.04, "Pd2": 0.041}}}, "structure": {"cell": {"a": 8.336, "c": 3.933}, "sites": [["Pd", "8h", 0.3324, 0.3324, 0], ["Pd", "8i", 0.334, 0, 0], ["Ag", "2a", 0, 0, 0]], "relaxed_in": "r²SCAN", "starting_structure": "a calculated one from the Alexandria database"}, "ground_state": {"method": "r²SCAN", "program": "dft", "energy_above_hull_meV_per_atom": 13, "magnetic_order": "ferromagnetic", "kind_of_order_is_decided_in_this_method": false}, "notes_on_the_results": {"notes": ["Spin–orbit coupling is added to the collinear state by second variation. In r²SCAN the spin moments within atomic spheres are Pd1 0.29, Pd2 0.32 μB.", "The easy axis is c. Spins at right angles to it, along a, cost 0.063 meV per magnetic atom more, so K = 0.59 MJ/m³, to within about 0.11 from the k-points and how they are summed.", "In meV per magnetic atom, the energy along a less that along c is made of +0.0381 from spin–orbit coupling in second variation with smearing, +0.0244 from removing the smearing and +0.0000 from the dipolar fields between the atoms (without a sample's shape). Half the change in each element's spin–orbit energy is Pd +0.0285, Ag −0.0104. That splits what two elements cause together equally between them, and would add up to the first part if second order were exact. Here the shares add up to +0.0181, which is far from it, so they are at best a rough guide to which element causes the anisotropy.", "Orbital moments are means over a site's atoms, projected on orthogonalised (Löwdin) atomic orbitals, in second variation, and positive where parallel to the atom's spin.", "The anisotropy field 2|K|/M would be 7.4 T and the hardness 4.32, but no field, magnetic hardness or energy product is given as a value where μ₀M is under 0.2 T.", "The dipolar part is summed over the spin density of the run without spin–orbit coupling. It leaves out each atom's field on itself, taking an atom to be all the points that lie nearest to it.", "In its projected form, r²SCAN sees the spin density only along the direction that is being tested, so a tilt of the spins away from that direction has no exchange field. Symmetry lets the spins cant when they lie along some of these directions. The projected form leaves out the energy of that canting, which can exceed the whole anisotropy, and reverse its sign.", "By the DFT code's own check, second variation's spin–orbit part may be off even in sign, through terms of higher order in the coupling or too coarse a k-mesh.", "The finest k-mesh has 9,720 points. The directions' energies are summed on it by tetrahedra, which have no smearing but converge more slowly with the k-mesh. The density, the spin and orbital moments and the elements' shares have a Gaussian smearing of 0.1 eV. The PAW data and the cutoff, of 462 eV, are the defaults of the DFT code.", "The remaining notes are on the crystal's structure and ground state.", "The magnetic order is undecided, since the lowest states are too close to rank with confidence. DFT often gives a metal weak moments that the real one lacks, so this one's may not be real."]}, "run_times": {"this_property": ["r²SCAN single point (9 atoms, 360 k-points, spin-polarised): 19 s on 4 vCPUs (Intel Xeon).", "NumPy and SciPy, dipolar sum over the spin density: 4 s on 4 vCPUs (Intel Xeon).", "r²SCAN single point with force-theorem magnetic anisotropy, continued from the converged state, 2 runs (9 atoms, 360 k-points, spin-polarised): 2.9 min (2,880-point k-mesh for the non-self-consistent bands) and 6.8 min (9,720-point k-mesh for the non-self-consistent bands) on 4 vCPUs (Intel Xeon).", "Together these used 40 vCPU-minutes."]}}